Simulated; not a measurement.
{"formula": "Cu2Ag3Au2", "space_group": "Cmmm", "property": "relaxed structure and formation energy", "method": {"name": "r²SCAN", "program": "dft", "known_error": "On alloys and other crystals with few anions or none in our tests, it missed measured formation enthalpies by 0.05 eV per atom and volumes by 1.5% on average. Its competing phases and elements may have used any of our builds. Put on one zero, their energies agreed within 0.13 meV per atom in nine of ten, but about one magnetic run in fifty ended in another state."}, "notes": ["A learned potential took the relaxation's first steps, and DFT finished it. No distortion of lower symmetry was looked for, except any that an order of spins or orbitals brings, so the crystal may be unstable against one.", "The values with spin–orbit coupling rest on a further run, with no atom moved. All the others leave it out.", "The hull is built from a list of measured and predicted phases of these elements, in the same method. Most of those were relaxed by a learned potential and then loosely by DFT, which in a few left the potential's cell as it was.", "In our tests the cohesive energies of 22 transition metals missed by 0.4 eV per atom on average, and a compound carries its elements' errors in proportion.", "The states at the Fermi level are averaged over about 0.1 eV.", "A label such as Ag1 counts that element's sites, in the structure's order.", "The formation energy is relative to fcc Cu, fcc Ag and fcc Au.", "Our list of phases has no other structure of this formula, so none was compared."], "values": {"formation_energy_eV_per_atom": -0.017, "energy_above_hull_meV_per_atom": 39, "cohesive_energy_eV_per_atom": 3.34, "band_gap_eV": 0.0, "states_at_fermi_level_per_eV_per_atom": 0.27, "unenhanced_sommerfeld_coefficient_mJ_per_K2_per_mol_of_atoms": 0.63, "density_g_per_cm3": 12.71, "volume_Å3_per_atom": 15.77, "magnetic_order": "none", "formation_energy_with_spin_orbit_eV_per_atom": -0.021, "band_gap_with_spin_orbit_eV": 0.0, "states_at_fermi_level_with_spin_orbit_per_eV_per_atom": 0.27, "dimensions_of_bonding": 3, "is_polar": false, "nearest_neighbours_Å": {"Cu–Cu": 2.45, "Cu–Ag": 2.64, "Cu–Au": 2.71, "Ag–Ag": 2.82}, "neighbours": {"Cu": "4 Cu (2 at 2.45 and 2 at 2.82 Å), 1 Ag at 2.64 Å and 6 Au (4 at 2.71 and 2 at 2.74 Å)", "Ag1": "10 Ag (2 at 2.82 and 8 at 2.88 Å) and 2 Au at 3.03 Å [cuboctahedron]", "Ag2": "1 Cu at 2.64 Å, 7 Ag (2 at 2.82, 1 at 2.87 and 4 at 2.88 Å) and 4 Au at 2.97 Å [cuboctahedron]", "Au": "6 Cu (4 at 2.71 and 2 at 2.74 Å), 2 Au at 2.82 Å and 5 Ag (4 at 2.97 and 1 at 3.03 Å)"}, "lowest_mixture_of_other_formulas": [{"formula": "Ag3Au", "space_group": "Pm-3m", "share_of_atoms": 0.419, "formation_energy_eV_per_atom": -0.059, "structure_is_from": "the Materials Project"}, {"formula": "Cu3Au", "space_group": "Pm-3m", "share_of_atoms": 0.381, "formation_energy_eV_per_atom": -0.041, "structure_is_from": "the Materials Project"}, {"formula": "Ag4Au3", "space_group": "Immm", "share_of_atoms": 0.2, "formation_energy_eV_per_atom": -0.074, "structure_is_from": "Alexandria"}], "energy_above_that_mixture_meV_per_atom": 39}, "structure": {"cell": {"a": 4.133, "b": 18.933, "c": 2.821}, "sites": [["Cu", "4i", 0, 0.2153, 0], ["Ag", "2c", 0.5, 0, 0.5], ["Ag", "4i", 0, 0.0758, 0], ["Au", "4j", 0, 0.3397, 0.5]], "relaxed_in": "r²SCAN", "before_relaxation": {"source": "a calculated one from the Alexandria database", "space_group": "Cmmm", "cell": {"a": 4.176, "b": 19.269, "c": 2.854}, "sites": [["Cu", "4i", 0, 0.2155, 0], ["Ag", "2c", 0.5, 0, 0.5], ["Ag", "4i", 0, 0.0759, 0], ["Au", "4j", 0, 0.34, 0.5]]}}, "notes_on_the_results": {"notes": ["No lower state came from starting with parallel spins."]}, "run_times": {"relaxation_and_ground_state": ["The learned potential PET-MAD, first guess at the structure, which DFT may not use (7 atoms): 12 s on 4 vCPUs (AMD EPYC).", "r²SCAN single point, 5 runs (7 atoms): from 9 s (280 k-points, light settings) to 24 s (832 k-points) on 4 vCPUs (AMD EPYC), summing to 79 s.", "r²SCAN relaxation (7 atoms, 320 k-points, 5 steps): 24 s on 4 vCPUs (AMD EPYC).", "r²SCAN relaxation (7 atoms, 832 k-points, 6 steps): 15 s on 16 vCPUs (AMD EPYC).", "r²SCAN single point with band energies (7 atoms, 448 k-points, bands at 356 k-points): 13 s on 16 vCPUs (AMD EPYC).", "r²SCAN single point with density of states (7 atoms, 180 k-points, 1,440-point k-mesh for the density of states): 28 s on 4 vCPUs (AMD EPYC).", "r²SCAN+SOC single point with density of states (7 atoms, 180 k-points, 1,440-point k-mesh for the density of states): 31 s on 16 vCPUs (AMD EPYC).", "Together these used 25 vCPU-minutes."]}}